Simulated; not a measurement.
{"formula": "Sc5AsSe4", "space_group": "Immm", "property": "core-level shift in X-ray photoemission", "of": {"line": "Se 3d", "reference": "2H-NbSe₂, in space group 194"}, "method": {"name": "r²SCAN without spin–orbit coupling, with a core electron lifted to the Fermi level on one atom in a supercell of 80 atoms, and the valence electrons relaxed (ΔSCF). Our own script subtracts the reference crystal's result", "program": "VASP 6.6.1", "known_error": "In our tests on 43 lines of metals it missed the measured shifts by 0.3 eV on average, and Pd's and Pt's in intermetallics were about 0.6 too high."}, "notes": ["The sites of Se are numbered as the structure lists them, and a value without a site is the mean over its atoms.", "A positive shift is a higher binding energy than the reference's. The initial-state part is from the level's depth in the ground state, and the screening part is positive where the hole is screened less well than in the reference. Satellites, vibrations and surfaces are left out.", "The level's depth is from the crystal's own cell, and the screening part from two runs of the supercell with the same settings, with the hole and without. There the hole's atom is a species of its own, and the others may have softer PAW files.", "The reference was calculated at its measured structure."], "structure": {"cell": {"a": 3.865, "b": 5.454, "c": 19.349}, "sites": [["Sc", "2a", 0, 0, 0], ["Sc", "4i", 0, 0, 0.2013], ["Sc", "4i", 0, 0, 0.4045], ["As", "2d", 0.5, 0, 0.5], ["Se", "4j", 0.5, 0, 0.1011], ["Se", "4j", 0.5, 0, 0.3011]], "relaxed_in": "r²SCAN", "starting_structure": "a calculated one from the Alexandria database"}, "values": {"binding_energy_from_the_fermi_level_eV": 55.35, "binding_energy_shift_eV": 2.25, "initial_state_part_eV": 1.87, "screening_part_eV": 0.38, "binding_energy_from_the_fermi_level_by_site_eV": {"Se1": 55.32, "Se2": 55.38}, "binding_energy_shift_by_site_eV": {"Se1": 2.22, "Se2": 2.27}, "initial_state_part_by_site_eV": {"Se1": 1.84, "Se2": 1.9}, "screening_part_by_site_eV": {"Se1": 0.38, "Se2": 0.37}, "counted_from": "the Fermi level", "reference_counted_from": "the Fermi level"}, "ground_state": {"method": "r²SCAN", "program": "our DFT code", "energy_above_hull_meV_per_atom": 20, "magnetic_order": "none"}, "run_times": {"this_property": ["VASP, r²SCAN ground state with its core levels, 2 runs: 56 s (6 atoms, 784 k-points) and 2.7 min (10 atoms, 480 k-points) on 16 vCPUs.", "VASP, r²SCAN ΔSCF core-level binding energy from a ground state and a core-hole run, 3 runs: from 11 min (54 atoms, 3×3×3 k-mesh) to 33 min (80 atoms, 18 k-points) on 16 vCPUs (AMD EPYC), summing to 78 min.", "Together these used 22 vCPU-hours.", "Its runs, timed or not, include those on its reference."]}}